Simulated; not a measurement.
{"material": "P4/nmm LaOBr(001) on Fm-3m Cu(100)", "what": "A dielectric film's permittivity, and the inverse capacitance of its ideal interface, calculated in r²SCAN+rVV10", "check_against_measurements": "The interface capacitance from this method failed its check against measurements, so it is only an ideal, abrupt interface's and shouldn't be taken for a real device's. On six measured capacitors it did worse than guessing, being about 60 m²/F too low for two of amorphous Al₂O₃, for which sapphire stood in, and from 7 too low to 9 too high for the others. The permittivities were far better than guessing, but also missed the bars that were set beforehand: the static one through a few crystals with soft modes, and the electronic one narrowly.", "cell": {"method": "Both lattices are from r²SCAN+rVV10 in VASP, and the electrode is strained to fit the film. This is the pair's smallest fit, whose faces needn't be those that would grow. The learned potential PET-MAD, with D3's dispersion, relaxed 32 placings and chose the endings and how the two lie. r²SCAN+rVV10 in our DFT code then relaxed the stack to 0.01 eV/Å, within any symmetry that it nearly had, and with the electrode's last 3 Å held where that potential left it. The DFT runs have no spin. It wasn't searched for unstable modes, and nothing tests whether the two would react.", "film": {"bulk_lattice_lengths_A": [4.143, 4.143, 7.401], "atoms": 60, "thickness_between_outer_atoms_A": 35.2, "plane_at_the_interface_before_relaxing": "2 Br"}, "electrode": {"bulk_lattice_lengths_A": [3.569, 3.569, 3.569], "atoms": 30, "thickness_between_outer_atoms_A": 8.3, "plane_at_the_interface_before_relaxing": "5 Cu", "strain_in_the_plane": "+3.8% and +3.8%"}, "shortest_distance_across": "2.92 Å, from the electrode's Cu to the film's Br"}, "definitions": "The permittivity is along the film's normal. For a film of thickness t, 1/C per area is t/(ε ε₀) plus this one interface's inverse capacitance, and a capacitor's other interface adds its own. t counts from where the film would begin if all its atoms had the density of its middle, and each Å by which that plane is moved into the film adds 11.29/ε m²/F. A negative value only means that the film acts thinner than t. The added oxide thickness is the same quantity in Å of SiO₂. The electrode's imperfect screening is included. A small part of that, the Fermi level's rise within its bands, was worked out from its levels outside the program. Here t counts from 1.61 Å above the electrode's highest atom. Our DFT code's own output counts t from the input's dielectric_boundary, midway between the two sides, and lacks that small part, so it prints another value.", "with_relaxed_ions": {"method": "r²SCAN+rVV10, on 5×5 k-points with 0.15 eV of Gaussian smearing. A charged sheet over the film draws in 3×10¹² electrons per cm², and the values come from a straight line through the potential's change in the film. The ions relax in its field, at 0 K, with the film free along its normal and in shear but clamped in its plane. Constant forces cancel those that the first relaxation left.", "program": "Our DFT code (PAW, 500 eV)", "known_error": "The permittivity was a median of 4% from measurements at room temperature, on 39 crystals, but four of the five measured above 30 came out 18 to 110% too high. The inverse capacitance failed its check, and in trials on about 40 stacks a thicker film, a tighter relaxation or an electrode's finer k-mesh moved it by up to 0.8 m²/F, but for one that then fell into another structure. Along one direction, this crystal's permittivity was 37% too high in a stack and 23% in the bulk.", "errors_from_the_lines_bend_and_any_leak_alone": {"permittivity": 0.04, "inverse_capacitance_m2_per_F": 0.07}, "static_permittivity": 11.1, "inverse_interface_capacitance_m2_per_F": 1.0, "added_oxide_thickness_A": 0.3}, "with_frozen_ions": {"method": "r²SCAN+rVV10, on 5×5 k-points with 0.15 eV of Gaussian smearing. A charged sheet over the film draws in 3×10¹² electrons per cm², and the values come from a straight line through the potential's change in the film. The ions are frozen.", "program": "Our DFT code (PAW, 500 eV)", "known_error": "The permittivity was 5% too high on average, against 36 measured crystals. This inverse capacitance wasn't compared with measurements. A k-mesh twice as fine moved it by up to 0.3 m²/F on ten electrodes. VASP repeated it within 0.5 on five of the six stacks that had a value in both codes.", "errors_from_the_lines_bend_and_any_leak_alone": {"permittivity": 0.002, "inverse_capacitance_m2_per_F": 0.03}, "electronic_permittivity": 4.27, "inverse_interface_capacitance_m2_per_F": 0.0, "added_oxide_thickness_A": 0.0}, "bulk_crystal": {"method": "The dielectric response of the film's bulk crystal in r²SCAN+rVV10, along the film's normal, at 0 K and in a fixed cell", "program": "our DFT code", "known_error": "Against measurements, the electronic value was 5% too high on average (41 crystals). The static one was a median of 5% off (43), but up to 60% too high where a mode is soft, and over three times too high in rutile.", "pressure_at_this_lattice_GPa": 0.1, "static_permittivity": 11.1, "electronic_permittivity": 4.27}, "structure": {"about": "As relaxed above. The first 60 atoms are the film's.", "cell_in_the_plane_A": [[4.143, 4.143], [-4.143, 4.143]], "symbols": "Br La O O La Br Br La O O La Br Br La O O La Br Br La O O La Br Br La O O La Br Br La O O La Br Br La O O La Br Br La O O La Br Br La O O La Br Br La O O La Br Cu Cu Cu Cu Cu Cu Cu Cu Cu Cu Cu Cu Cu Cu Cu Cu Cu Cu Cu Cu Cu Cu Cu Cu Cu Cu Cu Cu Cu Cu", "positions_A": "-2.07 4.15 52.05; 0.00 2.08 50.47; -4.15 4.15 49.28; -2.07 6.22 49.28; -2.07 4.15 48.08; 0.00 2.08 46.59; -2.07 4.15 44.55; 0.00 2.08 43.06; 0.00 0.01 41.86; 2.07 2.08 41.86; -2.07 4.15 40.66; 0.00 2.08 39.17; -2.07 4.15 37.13; 0.00 2.08 35.64; 0.00 0.01 34.44; 2.07 2.08 34.44; -2.07 4.15 33.25; 0.00 2.08 31.76; -2.07 4.15 29.72; 0.00 2.08 28.22; 0.00 0.01 27.03; 2.07 2.08 27.03; -2.07 4.15 25.83; 0.00 2.08 24.34; -2.07 4.15 22.30; 0.00 2.08 20.80; -4.14 4.15 19.61; 2.07 2.08 19.61; -2.07 4.15 18.41; 0.00 2.08 16.90; 2.07 4.15 52.05; 0.00 6.22 50.47; 0.00 4.15 49.28; -2.07 2.08 49.28; 2.07 4.15 48.08; 0.00 6.22 46.59; 2.07 4.15 44.55; 0.00 6.22 43.06; 0.00 4.15 41.86; -2.07 2.08 41.86; 2.07 4.15 40.66; 0.00 6.22 39.17; 2.07 4.15 37.13; 0.00 6.22 35.64; 0.00 4.15 34.44; -2.07 2.08 34.44; 2.07 4.15 33.25; 0.00 6.22 31.76; 2.07 4.15 29.72; 0.00 6.22 28.22; 0.00 4.15 27.03; -2.07 2.08 27.03; 2.07 4.15 25.83; 0.00 6.22 24.34; 2.07 4.15 22.30; 0.00 6.22 20.80; 0.00 4.15 19.61; -2.07 2.08 19.61; 2.07 4.15 18.42; 0.00 6.22 16.90; 1.24 5.81 6.00; 0.41 7.46 7.62; 1.24 5.81 9.30; 0.41 7.47 10.97; 1.23 5.81 12.65; 0.42 7.48 14.30; -0.42 0.83 6.00; -1.24 2.49 7.62; -0.42 0.84 9.30; -1.25 2.49 10.97; -0.41 0.84 12.65; -1.27 2.49 14.30; 0.41 3.32 6.00; -0.42 4.98 7.62; 0.41 3.32 9.30; -0.42 4.97 10.97; 0.41 3.31 12.65; -0.42 4.96 14.30; -1.24 6.63 6.00; 2.07 4.15 7.62; -1.24 6.63 9.30; 2.07 4.15 10.97; -1.24 6.63 12.65; 2.07 4.15 14.24; -2.07 4.15 6.00; 1.24 1.66 7.62; -2.07 4.15 9.30; 1.24 1.66 10.97; -2.07 4.15 12.67; 1.26 1.66 14.30"}, "run_times": ["structure search with the learned potential PET-MAD and D3 (90 atoms): 125 s on 16 vCPUs (AMD EPYC).", "r²SCAN+rVV10 relaxation of the stack in our DFT code (90 atoms): 160 s on 16 vCPUs (AMD EPYC).", "r²SCAN+rVV10 gating of the stack with frozen ions in our DFT code (90 atoms): 377 s on 16 vCPUs (AMD EPYC).", "r²SCAN+rVV10 gating of the stack with relaxed ions in our DFT code (90 atoms): 788 s on 32 vCPUs (AMD EPYC).", "r²SCAN+rVV10 dielectric response of the bulk crystal in our DFT code (6 atoms): 66 s on 16 vCPUs (Intel Xeon)."]}